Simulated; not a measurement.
{"subject": "Diffusion of Pd along the Σ3 (111)[1-10] symmetric tilt boundary of Mo (bcc)", "series": ["Solutes and the host's own atoms diffusing along the Σ3 (111)[1-10] symmetric tilt boundary of Mo (bcc), in which the moving element changes", "Diffusion of Pd along grain boundaries of Mo (bcc), in which the boundary changes", "Diffusion of Pd along the Σ3 (111)[1-10] symmetric tilt boundary of metals, in which the host changes"], "method": "Plane-wave PAW r²SCAN, at a cutoff of 450 eV, with no spin–orbit coupling, zero-point energy, tunnelling or entropy. The periodic cell has 120 sites and one defect, 8.9 Å from its images. Its size is fixed, as are the atoms at its second boundary, 13.9 Å away. The perfect crystal's cell has 128 sites, and meshes that are about as dense. A learned potential proposed the defect's forms and the hops between them, some of several atoms at once, within about 4.5 Å of the boundary. An optimiser of ours then relaxed on r²SCAN's forces the forms that might be lowest, and the forms and saddles of the lowest routes, aiming at 0.03 eV/Å, on 6 k-points and with a Gaussian smearing of 0.25 eV. Those runs had no spin. It passed by those of the host's hops that the potential, corrected by the case's DFT results, put about 0.3 eV or more under their route's top. Hops in which atoms pass from site to site in a ring round the cell were left out. Each relaxed hop was traced from end to end, in steps that move no atom by more than about 1 Å, so a short one may have no points but its ends and its top. No frequencies were calculated. Each energy is a single point on 30 k-points, with a search for lower electronic states, extrapolated from a smearing of 0.15 eV. There the program solves a few k-points and interpolates to the rest, and the search's trials take a coarser mesh. The other methods are such single points on r²SCAN's deciding structures, on 30 k-points, scaled to their own volume of Mo: PBEsol (360 eV, lengths × 0.9932) and RPBE (360 eV, lengths × 1.008). Lengths, charges and moments are r²SCAN's. A route is a chain of hops that carries Pd on without end, at least partly along the named direction, and its migration barrier is its highest point over that defect's lowest form. A guest and its vacancy or extra atom travel together, within about half the cell's width, so routes on which they part are left out. Each activation energy counts from the lowest state in its own cell, so where the boundary binds the mover it can have a higher one than the crystal and still carry more. An activation energy adds the cost of forming that defect from the lowest state of Pd in the same cell, with the host's atoms taken from or given to the perfect crystal.", "known_errors": "In random cases without a gap, a second search, twice as hard and on another potential, changed the easiest direction's value by 0.03 eV on average (2% of the mean value), and by over 0.1 eV in 4 of 32, and the other direction's by 0.02 eV on average (1% of the mean value), and by over 0.1 eV in 3 of 32. In tests, mostly of metals' grain boundaries, a new search in a cell of about twice the area changed the easiest direction's value by 0.15 eV on average (8% of the mean value), and by over 0.1 eV in 7 of 12, and the other direction's by 0.13 eV on average (6% of the mean value), and by over 0.1 eV in 3 of 11. One ordered boundary or interface at 0 K isn't a real one, which is more disordered and has many routes.", "lab_check": "This sort missed its lab check, of activation energies in metals. Differences between guests in one metal were off by 0.41 eV, or 148% of their measured size. Differences between metals' self-diffusion were off by 0.50 eV, or 54% of their measured size. Most guests' measurements are of the triple product, which includes segregation, and were compared with the route's top over the guest in the perfect crystal. The median of three of our higher-energy boundaries stood for a polycrystal. Each was taken in its easiest direction, though a real polycrystal needs the harder ones too.", "clean_boundary": {"method": "r²SCAN", "crystal": "bcc", "sigma": 3, "disorientation_deg": 60.0, "energy_J_m2": 2.026, "excess_volume_A": 0.26, "work_of_separation_J_m2": 4.41, "roomiest_hole_radius_A": 2.1, "roomiest_hole_radius_in_the_bulk_A": 1.76, "repeat_in_coincidence_cells": 1, "found_by": "A search of 2,861 trials on interatomic potentials, ranked by the learned PET-MAD, varied the grains' slide, the boundary's number of atoms and its repeat, at the crystal's composition. r²SCAN relaxed the lowest candidates, and this is the lowest of those that ended soundly, or the simplest that ties with it. Another form lies within 3% of its energy."}, "in_the_perfect_crystal": [{"defect": "Pd on a site", "searched": {"PET-MAD": {"starts": 5, "forms": 1}, "r²SCAN": {"forms": 1}}, "forms": [{"form": "A", "Pd": {"neighbours_A": {"Mo": [2.77, 2.77, 2.78, 2.78, 2.78, 2.78, 2.78, 2.78, 3.1, 3.1, 3.1, 3.1, 3.1, 3.11]}, "next_atom_beyond_those_A": 4.45, "Voronoi_volume_A3": 16.1, "from_the_nearest_Mo_site_A": 0.0, "Bader_charge_e": -0.88}, "over_the_lowest_form_eV": {"r²SCAN": 0.0}}], "lowest_form_over_the_lowest_state_of_Pd_here_eV": {"r²SCAN": 0.0, "PBEsol": 0.0, "RPBE": 0.0}}, {"defect": "Pd in place of Mo, with one Mo vacancy", "searched": {"PET-MAD": {"starts": 25, "forms": 6, "paths": 13}, "r²SCAN": {"forms": 2, "paths": 2, "further_tops_looked_at": 1}}, "forms": [{"form": "A", "Pd": {"neighbours_A": {"Mo": [2.73, 2.73, 2.73, 2.81, 2.81, 2.81, 2.88, 3.0, 3.0, 3.0, 3.21, 3.21, 3.21]}, "next_atom_beyond_those_A": 4.31, "Voronoi_volume_A3": 17.6, "from_the_nearest_Mo_site_A": 0.16, "Bader_charge_e": -0.83}, "emptiest_Mo_site_before_it_was_emptied": {"neighbours_A": {"Mo": [2.73, 2.73, 2.73, 2.73, 2.73, 2.73, 2.73, 2.73, 3.15, 3.15, 3.15, 3.15, 3.15, 3.15]}, "next_atom_beyond_those_A": 4.46, "Voronoi_volume_A3": 15.6}, "nearest_atom_to_that_site_now_A": 2.57, "Pd_to_that_A": 2.57, "over_the_lowest_form_eV": {"r²SCAN": 0.0}}, {"form": "B", "Pd": {"neighbours_A": {"Mo": [2.78, 2.78, 2.78, 2.78, 2.78, 2.78, 2.79, 2.79, 3.09, 3.09, 3.09, 3.1, 3.12, 3.12]}, "next_atom_beyond_those_A": 4.44, "Voronoi_volume_A3": 16.1, "from_the_nearest_Mo_site_A": 0.02, "Bader_charge_e": -0.87}, "emptiest_Mo_site_before_it_was_emptied": {"neighbours_A": {"Mo": [2.73, 2.73, 2.73, 2.73, 2.73, 2.73, 2.73, 2.73, 3.15, 3.15, 3.15, 3.15, 3.15, 3.15]}, "next_atom_beyond_those_A": 4.46, "Voronoi_volume_A3": 15.6}, "nearest_atom_to_that_site_now_A": 2.69, "Pd_to_that_A": 4.44, "over_the_lowest_form_eV": {"r²SCAN": 0.53}}], "lowest_form_over_the_lowest_state_of_Pd_here_eV": {"r²SCAN": 2.55, "PBEsol": 2.49, "RPBE": 2.28}, "main_hops": [{"hop": 1, "between_forms": ["A", "A"], "atoms_that_move_A": [["Pd", 2.41]], "Pd_at_the_top": {"neighbours_A": {"Mo": [2.68, 2.68, 2.68, 2.68, 2.68, 2.68]}, "next_atom_beyond_those_A": 3.35, "Voronoi_volume_A3": 19.4, "Bader_charge_e": -0.68}, "top_over_its_two_ends_eV": {"r²SCAN": [0.77, 0.77]}, "top_over_the_lowest_form_eV": {"r²SCAN": 0.77}}, {"hop": 2, "between_forms": ["A", "B"], "atoms_that_move_A": [["Mo", 2.68]], "Mo_at_the_top": {"neighbours_A": {"Mo": [2.66, 2.66, 2.66, 2.68, 2.69, 2.74]}, "next_atom_beyond_those_A": 3.18, "Voronoi_volume_A3": 18.8, "Bader_charge_e": 0.15}, "top_over_its_two_ends_eV": {"r²SCAN": [1.39, 0.86]}, "top_over_the_lowest_form_eV": {"r²SCAN": 1.39}}], "lowest_route_in_any_direction": {"hops_in_a_repeat": 7, "repeat_A": 2.74, "highest_hop": 2, "migration_barrier_eV": {"r²SCAN": 1.39, "PBEsol": 1.25, "RPBE": 1.19}}}, {"defect": "Pd as an interstitial, or on a site beside an interstitial Mo atom", "not_calculated": "The learned potential put this defect's forms, and any routes that it found, over 1 eV above another's."}], "at_the_boundary": [{"defect": "Pd on a site", "searched": {"PET-MAD": {"starts": 25, "forms": 9}, "r²SCAN": {"forms": 3}}, "forms": [{"form": "A", "Pd": {"height_A": 0.01, "neighbours_A": {"Mo": [2.8, 2.8, 2.86, 2.86, 2.86, 2.88, 2.97, 2.98, 3.1, 3.11, 3.18, 3.2, 3.25, 3.26]}, "next_atom_beyond_those_A": 4.44, "Voronoi_volume_A3": 18.3, "from_the_nearest_Mo_site_A": 0.01, "Bader_charge_e": -0.8}, "over_the_lowest_form_eV": {"r²SCAN": 0.0}}], "lowest_form_over_the_lowest_state_of_Pd_here_eV": {"r²SCAN": 0.0, "PBEsol": 0.0, "RPBE": 0.0}}, {"defect": "Pd in place of Mo, with one Mo vacancy", "searched": {"PET-MAD": {"starts": 261, "forms": 254, "paths": 205}, "r²SCAN": {"forms": 28, "paths": 6, "further_tops_looked_at": 8}}, "forms": [{"form": "A", "Pd": {"height_A": 1.37, "neighbours_A": {"Mo": [2.47, 2.49, 2.69, 2.73, 2.74, 2.83, 2.88, 2.9, 2.92, 2.96, 2.97]}, "next_atom_beyond_those_A": 4.05, "Voronoi_volume_A3": 15.4, "from_the_nearest_Mo_site_A": 0.19, "Bader_charge_e": -1.07}, "emptiest_Mo_site_before_it_was_emptied": {"height_A": 1.22, "neighbours_A": {"Mo": [2.44, 2.57, 2.66, 2.67, 2.67, 2.74, 2.83, 2.96, 3.05, 3.05, 3.05]}, "next_atom_beyond_those_A": 3.89, "Voronoi_volume_A3": 15.4}, "nearest_atom_to_that_site_now_A": 2.06, "Pd_to_that_A": 4.4, "host_atoms_well_off_their_sites": 1, "over_the_lowest_form_eV": {"r²SCAN": 0.0}}, {"form": "B", "Pd": {"height_A": 1.36, "neighbours_A": {"Mo": [2.47, 2.49, 2.7, 2.74, 2.74, 2.82, 2.87, 2.91, 2.92, 2.95, 2.97]}, "next_atom_beyond_those_A": 4.06, "Voronoi_volume_A3": 15.4, "from_the_nearest_Mo_site_A": 0.2, "Bader_charge_e": -1.07}, "emptiest_Mo_site_before_it_was_emptied": {"height_A": 1.21, "neighbours_A": {"Mo": [2.44, 2.57, 2.66, 2.67, 2.67, 2.73, 2.87, 2.95, 3.05, 3.05, 3.05]}, "next_atom_beyond_those_A": 3.91, "Voronoi_volume_A3": 15.4}, "nearest_atom_to_that_site_now_A": 2.08, "Pd_to_that_A": 4.37, "host_atoms_well_off_their_sites": 1, "over_the_lowest_form_eV": {"r²SCAN": 0.01}}, {"form": "C", "Pd": {"height_A": 1.38, "neighbours_A": {"Mo": [2.48, 2.48, 2.7, 2.75, 2.75, 2.85, 2.85, 2.86, 2.88, 2.97, 2.98]}, "next_atom_beyond_those_A": 4.04, "Voronoi_volume_A3": 15.3, "from_the_nearest_Mo_site_A": 0.21, "Bader_charge_e": -1.07}, "emptiest_Mo_site_before_it_was_emptied": {"height_A": 1.21, "neighbours_A": {"Mo": [2.44, 2.57, 2.66, 2.67, 2.67, 2.73, 2.87, 2.95, 3.05, 3.05, 3.05]}, "next_atom_beyond_those_A": 3.91, "Voronoi_volume_A3": 15.4}, "nearest_atom_to_that_site_now_A": 2.02, "Pd_to_that_A": 4.34, "over_the_lowest_form_eV": {"r²SCAN": 0.1}}, {"form": "D", "Pd": {"height_A": 1.42, "neighbours_A": {"Mo": [2.74, 2.76, 2.77, 2.77, 2.78, 2.79, 2.85, 2.97, 3.2, 3.25, 3.44]}, "next_atom_beyond_those_A": 3.55, "Voronoi_volume_A3": 18.4, "from_the_nearest_Mo_site_A": 0.73, "Bader_charge_e": -0.74}, "emptiest_Mo_site_before_it_was_emptied": {"height_A": 1.21, "neighbours_A": {"Mo": [2.44, 2.57, 2.66, 2.67, 2.67, 2.73, 2.87, 2.95, 3.05, 3.05, 3.05]}, "next_atom_beyond_those_A": 3.91, "Voronoi_volume_A3": 15.4}, "nearest_atom_to_that_site_now_A": 1.95, "Pd_to_that_A": 2.04, "over_the_lowest_form_eV": {"r²SCAN": 0.55}}, {"form": "E", "Pd": {"height_A": 1.58, "neighbours_A": {"Mo": [2.64, 2.66, 2.68, 2.87, 2.91, 2.92, 2.93, 2.96, 3.03, 3.07]}, "next_atom_beyond_those_A": 3.31, "Voronoi_volume_A3": 17.4, "from_the_nearest_Mo_site_A": 0.34, "Bader_charge_e": -0.71}, "emptiest_Mo_site_before_it_was_emptied": {"height_A": 1.21, "neighbours_A": {"Mo": [2.44, 2.57, 2.66, 2.67, 2.67, 2.73, 2.87, 2.95, 3.05, 3.05, 3.05]}, "next_atom_beyond_those_A": 3.91, "Voronoi_volume_A3": 15.4}, "nearest_atom_to_that_site_now_A": 1.93, "Pd_to_that_A": 5.09, "over_the_lowest_form_eV": {"r²SCAN": 1.01}}, {"form": "F", "Pd": {"height_A": 1.34, "neighbours_A": {"Mo": [2.72, 2.8, 2.84, 2.96, 2.97, 3.02, 3.06, 3.16, 3.17, 3.17, 3.26, 3.35, 3.36, 3.39, 3.41]}, "next_atom_beyond_those_A": 3.67, "Voronoi_volume_A3": 19.2, "from_the_nearest_Mo_site_A": 0.66, "Bader_charge_e": -0.61}, "emptiest_Mo_site_before_it_was_emptied": {"height_A": 1.91, "neighbours_A": {"Mo": [2.66, 2.67, 2.67, 2.73, 2.74, 2.75, 2.77, 3.12, 3.18, 3.18, 3.19, 3.19, 3.31]}, "next_atom_beyond_those_A": 3.83, "Voronoi_volume_A3": 17.0}, "nearest_atom_to_that_site_now_A": 1.56, "Pd_to_that_A": 4.45, "host_atoms_well_off_their_sites": 2, "over_the_lowest_form_eV": {"r²SCAN": 1.23}}], "lowest_form_over_the_lowest_state_of_Pd_here_eV": {"r²SCAN": 0.88, "PBEsol": 0.79, "RPBE": 0.85}, "main_hops": [{"hop": 1, "between_forms": ["C", "D"], "atoms_that_move_A": [["Mo", 2.02], ["Pd", 1.91]], "Pd_at_the_top": {"height_A": 1.4, "neighbours_A": {"Mo": [2.66, 2.66, 2.69, 2.7, 2.71, 2.72, 2.78, 2.94, 3.29, 3.3, 3.37, 3.4]}, "next_atom_beyond_those_A": 4.04, "Voronoi_volume_A3": 17.1, "Bader_charge_e": -0.86}, "top_over_its_two_ends_eV": {"r²SCAN": [0.66, 0.21]}, "top_over_the_lowest_form_eV": {"r²SCAN": 0.76}}, {"hop": 2, "between_forms": ["F", "E"], "atoms_that_move_A": [["Mo", 2.0], ["Mo", 1.09], ["Mo", 1.05]], "Mo_at_the_top": {"height_A": 1.44, "neighbours_A": {"Mo": [2.61, 2.67, 2.71, 2.74, 2.77, 2.83, 3.01, 3.02, 3.15, 3.27, 3.4, 3.42]}, "next_atom_beyond_those_A": 3.78, "Voronoi_volume_A3": 18.1, "Bader_charge_e": 0.1}, "top_over_its_two_ends_eV": {"r²SCAN": [0.22, 0.45]}, "top_over_the_lowest_form_eV": {"r²SCAN": 1.45}}, {"hop": 3, "between_forms": ["one that isn't listed", "E"], "atoms_that_move_A": [["Mo", 1.37], ["Mo", 0.86]], "Mo_at_the_top": {"height_A": 1.32, "neighbours_A": {"Mo": [2.62, 2.64, 2.71, 2.75, 2.84, 2.85, 3.01, 3.06, 3.12, 3.26, 3.27]}, "next_atom_beyond_those_A": 3.42, "Voronoi_volume_A3": 18.2, "Bader_charge_e": 0.13}, "top_over_the_lowest_form_eV": {"r²SCAN": 1.46}}], "lowest_route_along_[1-10]": {"hops_in_a_repeat": 9, "repeat_A": {"[1-10]": 2.23, "[11-2]": 3.86}, "highest_hop": 3, "migration_barrier_eV": {"r²SCAN": 1.46, "PBEsol": 1.35, "RPBE": 1.2}}, "lowest_route_along_[11-2]": {"hops_in_a_repeat": 9, "repeat_A": {"[1-10]": 2.23, "[11-2]": 3.86}, "highest_hop": 3, "migration_barrier_eV": {"r²SCAN": 1.46, "PBEsol": 1.35, "RPBE": 1.2}}}, {"defect": "Pd as an interstitial, or on a site beside an interstitial Mo atom", "searched": {"PET-MAD": {"starts": 209, "forms": 72, "paths": 1037}, "r²SCAN": {"forms": 14, "paths": 8, "further_tops_looked_at": 34}}, "forms": [{"form": "A", "Pd": {"height_A": 2.71, "neighbours_A": {"Mo": [2.37, 2.37, 2.68, 2.69, 2.69, 2.82, 2.82, 2.85, 2.87, 2.91, 2.92]}, "next_atom_beyond_those_A": 3.85, "Voronoi_volume_A3": 14.2, "from_the_nearest_Mo_site_A": 0.8, "Bader_charge_e": -1.03}, "Mo_atom_farthest_off_a_site": {"height_A": 0.34, "neighbours_A": {"Pd": [2.37], "Mo": [2.47, 2.64, 2.65, 2.65, 2.78, 2.81, 2.83, 3.0, 3.01, 3.01]}, "next_atom_beyond_those_A": 3.5, "Voronoi_volume_A3": 14.5, "from_the_nearest_Mo_site_A": 1.59}, "Pd_to_that_A": 2.37, "host_atoms_well_off_their_sites": 4, "over_the_lowest_form_eV": {"r²SCAN": 0.0}}, {"form": "B", "Pd": {"height_A": 2.7, "neighbours_A": {"Mo": [2.69, 2.69, 2.7, 2.91, 2.93, 2.95, 2.95, 3.05, 3.06, 3.06, 3.1, 3.17, 3.19]}, "next_atom_beyond_those_A": 3.68, "Voronoi_volume_A3": 17.8, "from_the_nearest_Mo_site_A": 0.36, "Bader_charge_e": -0.78}, "Mo_atom_farthest_off_a_site": {"height_A": 0.4, "neighbours_A": {"Mo": [2.32, 2.52, 2.64, 2.67, 2.71, 2.76, 2.79, 2.87, 3.0, 3.02, 3.05]}, "next_atom_beyond_those_A": 3.37, "Voronoi_volume_A3": 14.7, "from_the_nearest_Mo_site_A": 1.54}, "Pd_to_that_A": 3.68, "host_atoms_well_off_their_sites": 5, "over_the_lowest_form_eV": {"r²SCAN": 0.23}}], "lowest_form_over_the_lowest_state_of_Pd_here_eV": {"r²SCAN": 0.88, "PBEsol": 0.86, "RPBE": 0.9}, "main_hops": [{"hop": 1, "between_forms": ["A", "B"], "atoms_that_move_A": [["Pd", 2.43], ["Mo", 2.37]], "Pd_at_the_top": {"height_A": 2.68, "neighbours_A": {"Mo": [2.46, 2.57, 2.59, 2.62, 2.65, 2.78, 2.79, 2.98, 3.08]}, "next_atom_beyond_those_A": 3.55, "Voronoi_volume_A3": 16.8, "Bader_charge_e": -0.86}, "top_over_its_two_ends_eV": {"r²SCAN": [1.01, 0.78]}, "top_over_the_lowest_form_eV": {"r²SCAN": 1.01}}, {"hop": 2, "between_forms": ["B", "A"], "atoms_that_move_A": [["Pd", 2.47], ["Mo", 2.37]], "Pd_at_the_top": {"height_A": 2.74, "neighbours_A": {"Mo": [2.46, 2.56, 2.6, 2.62, 2.65, 2.77, 2.8, 2.99, 3.07]}, "next_atom_beyond_those_A": 3.55, "Voronoi_volume_A3": 16.7, "Bader_charge_e": -0.86}, "top_over_its_two_ends_eV": {"r²SCAN": [0.78, 1.02]}, "top_over_the_lowest_form_eV": {"r²SCAN": 1.02}}], "lowest_route_along_[1-10]": {"hops_in_a_repeat": 2, "repeat_A": {"[1-10]": 2.23, "[11-2]": 3.86}, "highest_hop": 2, "migration_barrier_eV": {"r²SCAN": 1.02, "PBEsol": 1.1, "RPBE": 0.93}}, "lowest_route_along_[11-2]": {"hops_in_a_repeat": 2, "repeat_A": {"[1-10]": 2.23, "[11-2]": 3.86}, "highest_hop": 2, "migration_barrier_eV": {"r²SCAN": 1.02, "PBEsol": 1.1, "RPBE": 0.93}}}], "result": {"in the perfect crystal": {"carried_in_r²SCAN_by": "Pd in place of Mo, with one Mo vacancy", "activation_energy_eV": {"r²SCAN": 3.94, "PBEsol": 3.74, "RPBE": 3.47}}, "along [1-10]": {"carried_in_r²SCAN_by": "Pd as an interstitial, or on a site beside an interstitial Mo atom", "activation_energy_eV": {"r²SCAN": 1.9, "PBEsol": 1.96, "RPBE": 1.82}}, "along [11-2]": {"carried_in_r²SCAN_by": "Pd as an interstitial, or on a site beside an interstitial Mo atom", "activation_energy_eV": {"r²SCAN": 1.9, "PBEsol": 1.96, "RPBE": 1.82}}, "segregation_energy_eV_negative_if_bound": {"r²SCAN": -1.33, "PBEsol": -1.19, "RPBE": -1.22}, "easiest_top_over_the_lowest_state_in_the_perfect_crystal_eV": {"r²SCAN": 0.57, "PBEsol": 0.77, "RPBE": 0.61}, "easiest_direction_less_the_perfect_crystal_eV": {"r²SCAN": -2.04, "PBEsol": -1.77, "RPBE": -1.65}, "agreement": "The methods agree on the sign. In r²SCAN, PBEsol and RPBE the activation energy is lower along the boundary. They span 0.39 eV, or 19% of the largest.", "with_the_segregation_energy_counted": {"about": "That difference plus the segregation energy is the change in the activation energy of the flux of Pd, while it's dilute and in equilibrium with the perfect crystal. A strongly bound one soon fills its sites, and then gains less.", "easiest_direction_less_the_perfect_crystal_eV": {"r²SCAN": -3.37, "PBEsol": -2.97, "RPBE": -2.86}, "agreement": "The methods agree on the sign. In r²SCAN, PBEsol and RPBE that flux has a lower activation energy along the boundary. They span 0.51 eV, or 15% of the largest."}, "log10_rates": {"about": "The common logarithm of (kT/h) exp(−E/kT), per second, with that activation energy as E. The prefactor is assumed, and entropies and correlation are left out, so it may be off by a few powers of ten.", "at_100_C": {"easiest direction": {"r²SCAN": -12.8, "PBEsol": -13.6, "RPBE": -11.7, "spread": 1.9}, "perfect crystal": {"r²SCAN": -40.3, "PBEsol": -37.6, "RPBE": -34.0, "spread": 6.3}}, "at_400_C": {"easiest direction": {"r²SCAN": -1.1, "PBEsol": -1.5, "RPBE": -0.5, "spread": 1.0}, "perfect crystal": {"r²SCAN": -16.4, "PBEsol": -14.9, "RPBE": -12.8, "spread": 3.6}}}}, "structures": {"of": "Pd as an interstitial, or on a site beside an interstitial Mo atom, at the boundary, relaxed in r²SCAN", "cell_A": [[8.9117, 0.0, 0.0], [4.4559, 7.7178, 0.0], [0.0, 0.0, 27.8113]], "boundary_at_z_A": 13.91, "symbols": "Mo Mo Mo Mo Mo Mo Mo Mo Mo Mo Mo Mo Mo Mo Mo Mo Mo Mo Mo Mo Mo Mo Mo Mo Mo Mo Mo Mo Mo Mo Mo Mo Mo Mo Mo Mo Mo Mo Mo Mo Mo Mo Mo Mo Mo Mo Mo Mo Mo Mo Mo Mo Mo Mo Mo Mo Mo Mo Mo Mo Mo Mo Mo Mo Mo Mo Mo Mo Mo Mo Mo Mo Mo Mo Mo Mo Mo Mo Mo Mo Mo Mo Mo Mo Mo Mo Mo Mo Mo Mo Mo Mo Mo Mo Mo Mo Mo Mo Mo Mo Mo Mo Mo Mo Mo Mo Mo Mo Mo Mo Mo Mo Mo Mo Mo Mo Mo Mo Mo Mo Pd", "lowest_form_A": [[3.34, 1.93, 0.01], [1.06, 0.78, 1.22], [5.52, 3.34, 1.92], [5.62, 3.09, 25.91], [1.17, 0.51, 26.6], [5.57, 5.79, 0.01], [3.29, 4.64, 1.22], [7.74, 7.2, 1.92], [7.85, 6.95, 25.91], [3.4, 4.37, 26.6], [7.8, 1.93, 0.01], [5.51, 0.78, 1.22], [9.97, 3.34, 1.92], [10.08, 3.09, 25.91], [5.63, 0.51, 26.6], [10.03, 5.79, 0.01], [7.74, 4.64, 1.22], [12.2, 7.2, 1.92], [12.31, 6.95, 25.91], [7.85, 4.37, 26.6], [3.29, 2.06, 2.84], [1.06, 0.76, 3.77], [5.52, 3.34, 4.64], [3.29, 2.04, 5.55], [1.07, 0.75, 6.46], [5.52, 3.32, 7.36], [3.3, 2.04, 8.26], [1.07, 0.74, 9.14], [5.53, 3.31, 10.06], [3.31, 2.03, 10.96], [1.08, 0.73, 11.78], [5.54, 3.3, 12.78], [3.32, 2.02, 13.66], [5.54, 3.28, 15.37], [1.08, 0.73, 14.25], [3.44, 1.98, 16.61], [5.61, 3.13, 17.86], [1.17, 0.54, 18.98], [3.4, 1.83, 19.56], [5.62, 3.12, 20.45], [1.16, 0.53, 21.44], [3.4, 1.82, 22.27], [5.62, 3.1, 23.17], [1.17, 0.53, 24.07], [3.4, 1.8, 24.99], [5.52, 5.92, 2.84], [3.29, 4.62, 3.77], [7.75, 7.2, 4.64], [5.52, 5.9, 5.55], [3.3, 4.61, 6.46], [7.76, 7.18, 7.35], [5.53, 5.89, 8.26], [3.3, 4.6, 9.16], [7.77, 7.17, 10.05], [5.53, 5.87, 10.96], [3.3, 4.59, 11.89], [7.79, 7.14, 12.75], [5.54, 5.86, 13.67], [7.78, 7.13, 15.35], [3.32, 4.57, 14.64], [5.58, 5.66, 16.64], [7.84, 6.99, 17.85], [3.39, 4.41, 18.6], [5.62, 5.68, 19.57], [7.88, 6.95, 20.47], [3.39, 4.4, 21.34], [5.62, 5.66, 22.27], [7.86, 6.95, 23.18], [3.4, 4.38, 24.05], [5.63, 5.66, 24.99], [7.74, 2.06, 2.84], [5.52, 0.76, 3.77], [9.98, 3.34, 4.64], [7.75, 2.04, 5.55], [5.52, 0.75, 6.46], [9.98, 3.33, 7.35], [7.75, 2.04, 8.25], [5.53, 0.75, 9.16], [9.99, 3.32, 10.06], [7.75, 2.03, 10.96], [5.53, 0.73, 11.89], [9.99, 3.34, 12.76], [7.76, 2.02, 13.66], [10.0, 3.28, 15.38], [5.54, 0.71, 14.64], [7.71, 1.98, 16.59], [10.07, 3.14, 17.88], [5.61, 0.56, 18.59], [7.84, 1.84, 19.56], [10.07, 3.15, 20.48], [5.62, 0.53, 21.34], [7.84, 1.82, 22.27], [10.08, 3.1, 23.18], [5.62, 0.53, 24.05], [7.85, 1.8, 24.99], [9.97, 5.92, 2.84], [7.75, 4.62, 3.77], [12.2, 7.2, 4.64], [9.98, 5.9, 5.54], [7.75, 4.61, 6.46], [12.21, 7.18, 7.35], [9.98, 5.89, 8.25], [7.76, 4.6, 9.16], [12.2, 7.17, 10.05], [9.99, 5.88, 10.96], [7.76, 4.59, 11.89], [12.19, 7.14, 12.75], [10.0, 5.86, 13.72], [12.22, 7.14, 15.36], [7.77, 4.57, 14.64], [10.03, 5.78, 16.61], [12.29, 6.99, 17.86], [7.84, 4.41, 18.59], [10.07, 5.7, 19.51], [12.27, 6.96, 20.47], [7.85, 4.39, 21.34], [10.08, 5.67, 22.28], [12.3, 6.95, 23.18], [7.85, 4.38, 24.05], [10.08, 5.66, 24.99], [1.12, 0.62, 16.61]], "top_of_the_easiest_route_A": [[3.34, 1.93, 0.01], [1.06, 0.78, 1.22], [5.52, 3.34, 1.92], [5.62, 3.09, 25.91], [1.17, 0.51, 26.6], [5.57, 5.79, 0.01], [3.29, 4.64, 1.22], [7.74, 7.2, 1.92], [7.85, 6.95, 25.91], [3.4, 4.37, 26.6], [7.8, 1.93, 0.01], [5.51, 0.78, 1.22], [9.97, 3.34, 1.92], [10.08, 3.09, 25.91], [5.63, 0.51, 26.6], [10.03, 5.79, 0.01], [7.74, 4.64, 1.22], [12.2, 7.2, 1.92], [12.31, 6.95, 25.91], [7.85, 4.37, 26.6], [3.29, 2.06, 2.84], [1.06, 0.76, 3.77], [5.52, 3.33, 4.64], [3.29, 2.04, 5.55], [1.07, 0.75, 6.46], [5.52, 3.32, 7.36], [3.3, 2.03, 8.26], [1.07, 0.73, 9.16], [5.54, 3.3, 10.06], [3.3, 2.01, 10.96], [1.08, 0.7, 11.9], [5.54, 3.28, 12.75], [3.3, 1.98, 13.66], [5.57, 3.18, 15.32], [1.09, 0.72, 14.66], [3.36, 2.0, 16.61], [5.62, 3.08, 17.89], [1.17, 0.56, 18.55], [3.37, 1.83, 19.57], [5.63, 3.12, 20.48], [1.16, 0.52, 21.33], [3.39, 1.81, 22.28], [5.63, 3.1, 23.18], [1.17, 0.53, 24.05], [3.4, 1.8, 24.99], [5.52, 5.92, 2.84], [3.29, 4.62, 3.77], [7.75, 7.19, 4.64], [5.52, 5.9, 5.55], [3.3, 4.61, 6.46], [7.75, 7.18, 7.36], [5.53, 5.88, 8.26], [3.3, 4.6, 9.15], [7.76, 7.16, 10.06], [5.53, 5.87, 10.98], [3.31, 4.59, 11.82], [7.76, 7.15, 12.77], [5.53, 5.87, 13.77], [7.85, 7.24, 15.35], [3.24, 4.54, 14.38], [4.08, 5.03, 16.61], [7.96, 7.12, 17.9], [3.32, 4.38, 18.85], [5.61, 5.72, 19.48], [7.84, 6.99, 20.46], [3.4, 4.4, 21.41], [5.62, 5.68, 22.26], [7.85, 6.96, 23.17], [3.4, 4.39, 24.06], [5.63, 5.66, 24.99], [7.74, 2.06, 2.84], [5.52, 0.76, 3.77], [9.97, 3.33, 4.65], [7.75, 2.04, 5.55], [5.52, 0.75, 6.46], [9.98, 3.32, 7.36], [7.75, 2.02, 8.26], [5.53, 0.73, 9.16], [9.98, 3.3, 10.07], [7.76, 2.01, 10.96], [5.54, 0.72, 11.88], [9.97, 3.26, 12.74], [7.8, 2.02, 13.69], [10.02, 3.3, 15.37], [5.54, 0.71, 14.63], [7.85, 1.99, 16.61], [10.09, 3.16, 17.86], [5.62, 0.6, 18.62], [7.88, 1.86, 19.54], [10.05, 3.09, 20.48], [5.63, 0.55, 21.35], [7.85, 1.82, 22.27], [10.07, 3.09, 23.17], [5.62, 0.53, 24.06], [7.85, 1.8, 24.99], [9.97, 5.92, 2.84], [7.75, 4.62, 3.77], [12.2, 7.19, 4.64], [9.98, 5.9, 5.55], [7.75, 4.61, 6.46], [12.21, 7.18, 7.36], [9.98, 5.88, 8.26], [7.75, 4.6, 9.16], [12.21, 7.17, 10.06], [9.98, 5.87, 10.96], [7.75, 4.59, 11.88], [12.22, 7.15, 12.76], [9.96, 5.88, 13.67], [12.15, 7.23, 15.36], [7.82, 4.55, 14.55], [10.04, 5.75, 16.62], [12.21, 7.12, 17.9], [7.89, 4.41, 18.67], [10.05, 5.72, 19.57], [12.31, 6.99, 20.48], [7.84, 4.41, 21.35], [10.07, 5.68, 22.27], [12.31, 6.97, 23.18], [7.85, 4.39, 24.05], [10.08, 5.66, 24.99], [2.05, -2.29, 16.64]]}, "run_times": ["search for forms and paths on the learned potential PET-MAD, 26 runs (119 to 129 atoms): 2 to 2,339 s each on 8 vCPUs (AMD EPYC, Intel Xeon).", "search for forms and paths on the learned potential PET-MAD, 2 runs (119 to 121 atoms): 809 to 3,439 s each on 16 vCPUs (AMD EPYC).", "force constants on the learned potential PET-MAD, from which DFT's optimiser starts, 18 runs (119 to 121 atoms): 26 to 177 s each on 8 vCPUs (AMD EPYC, Intel Xeon).", "r²SCAN relaxations of forms, paths and saddles in the DFT code, 24 runs (119 to 121 atoms): 11 to 190 s each on one H100.", "r²SCAN single point, with a search for lower electronic states, in the DFT code, 19 runs (119 to 128 atoms): 35 to 58 s each on one H100.", "PBEsol stresses of the perfect crystal, for its lattice, in the DFT code (1 atoms): 5 s on 16 vCPUs (AMD EPYC).", "PBEsol single point, with a search for lower electronic states, in the DFT code, 12 runs (119 to 128 atoms): 21 to 28 s each on one H100.", "RPBE stresses of the perfect crystal, for its lattice, in the DFT code (1 atoms): 4 s on 16 vCPUs (AMD EPYC).", "RPBE single point, with a search for lower electronic states, in the DFT code, 12 runs (119 to 128 atoms): 17 to 28 s each on one H100.", "r²SCAN single point, with a search for lower electronic states, in the DFT code, 2 runs (120 to 128 atoms): 265 to 537 s each on 16 vCPUs (AMD EPYC).", "r²SCAN relaxations of forms, paths and saddles in the DFT code, 5 runs (127 to 128 atoms): 421 to 1,710 s each on 8 vCPUs (AMD EPYC 9755).", "PBEsol single point, with a search for lower electronic states, in the DFT code (128 atoms): 26 s on one H200.", "RPBE single point, with a search for lower electronic states, in the DFT code (128 atoms): 15 s on one H200."]}